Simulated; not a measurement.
{"formula": "CrFeNi2", "space_group": "P4/mmm", "property": "orbital make-up of the electronic states", "method": {"name": "r²SCAN, with Löwdin's projections of the states", "program": "our DFT code", "known_error": "In our tests on 61 crystals, our DFT code and VASP agreed within 0.05 eV on a centre and 1 point on a share nine times in ten, but another choice of orbitals often changes a share by 10 to 60% of itself, and typically moves a centre by 0.1 eV, or by 0.3 for an early metal's d and 0.7 for a metal's p."}, "notes": ["Our DFT code projects the states on free atoms' orbitals, made orthogonal by Löwdin's method, and our own script averages over energy, so counts and shares are approximate.", "A shell's centre is the mean energy of the middle 80% of its filled states, over all its element's atoms, and its marks are the means around their 10% and 90% points. Its count includes its share of the bonds, so a formally empty shell has one too.", "Energies are from the Fermi level, and states are counted down to −12 eV, or −17 for Cr 3d. A shell may have gaps between its marks, so its centre is a mean and needn't be a level. Weight in a distant band can pull a mark far out, and the centre too.", "Densities of states are of both spins, and are converged to about 5%, except beside narrow peaks and in dips. Those at the Fermi level are averaged over about 0.1 eV, so beside a steep edge they take in its tail.", "The rest of the states lies in shells that aren't named, such as most elements' outer s, or in no orbital, as between the atoms. Most metals' empty p shells aren't projected on, so their neighbours' counts and shares take in part of that weight.", "The remaining notes are on the crystal's structure and ground state.", "r²SCAN puts the magnetic metals Cr, Fe and Co too low in energy beside many of their compounds, so one that has been made can seem unstable, most of all where that element is among its competing phases.", "r²SCAN can give a metal moments that are too large, or that the real one lacks, and can choose the wrong order."], "caution": "The crystal's structure or ground state is in some doubt; see the notes after the results.", "values": {"filled_shells": {"Cr 3d": {"electrons_per_atom": 5.1, "centre_eV": -2.29, "lower_mark_eV": -4.3, "upper_mark_eV": -0.7}, "Fe 3d": {"electrons_per_atom": 6.7, "centre_eV": -3.06, "lower_mark_eV": -5.1, "upper_mark_eV": -0.9}, "Ni 3d": {"electrons_per_atom": 8.8, "centre_eV": -2.32, "lower_mark_eV": -4.1, "upper_mark_eV": -1.0}}, "states_at_the_fermi_level_per_eV_per_atom": 0.58, "mean_states_per_eV_per_atom_in_ranges_from_the_fermi_level": {"−1.5 to 0 eV": 1.39, "−0.3 to 0 eV": 0.52, "0 to 0.3 eV": 0.63, "0 to 1.5 eV": 0.7}, "shares_at_the_fermi_level_percent": {"Ni 3d": 36, "Cr 3d": 27, "Fe 3d": 22, "the rest": 14}, "states_at_the_fermi_level_per_eV_per_atom_of_its_element": {"Cr 3d": 0.63, "Fe 3d": 0.52, "Ni 3d": 0.42}}, "structure": {"cell": {"a": 2.508, "c": 7.24}, "sites": [["Cr", "1a", 0, 0, 0], ["Fe", "1b", 0, 0, 0.5], ["Ni", "2h", 0.5, 0.5, 0.2559]], "relaxed_in": "r²SCAN", "starting_structure": "a calculated one from the Alexandria database"}, "ground_state": {"method": "r²SCAN", "program": "our DFT code", "energy_above_hull_meV_per_atom": 61, "magnetic_order": "antiferromagnetic"}, "notes_on_the_results": {"notes": ["Within 1.5 eV of the Fermi level the density of states, per eV and atom and averaged over about 0.1 eV, is highest (2.54) at −1.45 eV. Within 1.5 eV of the Fermi level it is lowest (0.46) at +0.95 eV.", "The remaining notes are on the crystal's structure and ground state.", "In its magnetic order, a distortion shifts atoms by up to 0.05 Å, which is averaged out in the structure that is given."]}, "run_times": {"this_property": ["Our DFT code, r²SCAN single point with density of states (16 atoms, 300 k-points, 1,805-point k-mesh for the density of states, spin-polarised): 1.9 min on 16 vCPUs (Intel Xeon)."]}}